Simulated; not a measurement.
{"formula": "TaMn2B4", "space_group": "Immm", "property": "shifts of the vibrations at Γ with pressure", "method": {"name": "harmonic modes at Γ, from force constants by displacements in r²SCAN, in cells with 2% less and more volume, with the shape and atoms relaxed, in the same magnetic order", "program": "The DFT code, with our own scripts for the modes and their slopes", "known_error": "In our only test on a metal, Sb, the slope was nearly twice the measured one, while in 14 insulators without moments, half of 62 measured slopes, all under 10 cm⁻¹ per GPa, were met within 0.4."}, "notes": ["A Grüneisen parameter is −d ln ν/d ln V, and a slope is that times the frequency over the bulk modulus, both at zero pressure and 0 K.", "In our tests on 20 non-magnetic metals in r²SCAN, 1.5 times the k-points along each axis changed the highest line's Grüneisen parameter by 3% or less in 18, and by 10 and 14% in the other two.", "In our tests, two codes' Grüneisen parameters differed by up to 0.15 for lines above 170 cm⁻¹, and mostly by up to 0.4 for those from 90 to 150, and none under 90 was compared.", "The k-points can move a metal's low modes far: in our tests a denser mesh raised one by half in one metal, and made a large imaginary one real in another.", "The values leave out spin–orbit coupling.", "The remaining notes are on the crystal's structure and ground state.", "r²SCAN can give a metal moments that are too large, or that the real one lacks, and can choose the wrong order."], "caution": "Some of these results are doubtful; see the notes after them.", "values": {"highest_mode_slope_cm-1_per_GPa": 3.6, "highest_mode_gruneisen_parameter": 1.18, "least_gruneisen_parameter_of_modes_from_50_cm-1": 0.74, "modes": [{"frequency_cm-1": 189, "symmetry": "B3u", "allowed_in": "infrared", "gruneisen_parameter": 1.68, "slope_cm-1_per_GPa": 1.2, "kinetic_energy_and_motion": "Mn 60%, Ta 39%"}, {"frequency_cm-1": 193, "symmetry": "B2u", "allowed_in": "infrared", "gruneisen_parameter": 1.79, "slope_cm-1_per_GPa": 1.3, "kinetic_energy_and_motion": "Mn 56%, Ta 41%"}, {"frequency_cm-1": 202, "symmetry": "B2g", "allowed_in": "Raman", "gruneisen_parameter": 0.74, "slope_cm-1_per_GPa": 0.6, "kinetic_energy_and_motion": "Mn 98%"}, {"frequency_cm-1": 233, "symmetry": "B3g", "allowed_in": "Raman", "gruneisen_parameter": 2.35, "slope_cm-1_per_GPa": 2.1, "kinetic_energy_and_motion": "Mn 93%"}, {"frequency_cm-1": 243, "symmetry": "B1u", "allowed_in": "infrared", "gruneisen_parameter": 1.54, "slope_cm-1_per_GPa": 1.4, "kinetic_energy_and_motion": "Mn 53%, Ta 43%"}, {"frequency_cm-1": 330, "symmetry": "Ag", "allowed_in": "Raman", "gruneisen_parameter": 1.79, "slope_cm-1_per_GPa": 2.2, "kinetic_energy_and_motion": "Mn 99%"}, {"frequency_cm-1": 469, "symmetry": "B3u", "allowed_in": "infrared", "gruneisen_parameter": 1.44, "slope_cm-1_per_GPa": 2.6, "kinetic_energy_and_motion": "B 87%"}, {"frequency_cm-1": 478, "symmetry": "B2g", "allowed_in": "Raman", "gruneisen_parameter": 1.13, "slope_cm-1_per_GPa": 2.1, "kinetic_energy_and_motion": "B 98%"}, {"frequency_cm-1": 481, "symmetry": "B2u", "allowed_in": "infrared", "gruneisen_parameter": 1.56, "slope_cm-1_per_GPa": 2.9, "kinetic_energy_and_motion": "B 90%"}, {"frequency_cm-1": 494, "symmetry": "B1u", "allowed_in": "infrared", "gruneisen_parameter": 1.83, "slope_cm-1_per_GPa": 3.5, "kinetic_energy_and_motion": "B 84%"}, {"frequency_cm-1": 505, "symmetry": "B3g", "allowed_in": "Raman", "gruneisen_parameter": 1.54, "slope_cm-1_per_GPa": 3.0, "kinetic_energy_and_motion": "B 95%"}, {"frequency_cm-1": 591, "symmetry": "Ag", "allowed_in": "Raman", "gruneisen_parameter": 1.57, "slope_cm-1_per_GPa": 3.5, "kinetic_energy_and_motion": "B 100%"}, {"frequency_cm-1": 602, "symmetry": "B2u", "allowed_in": "infrared", "gruneisen_parameter": 1.5, "slope_cm-1_per_GPa": 3.4, "kinetic_energy_and_motion": "B 94%"}, {"frequency_cm-1": 617, "symmetry": "B3g", "allowed_in": "Raman", "gruneisen_parameter": 1.46, "slope_cm-1_per_GPa": 3.4, "kinetic_energy_and_motion": "B 98%"}, {"frequency_cm-1": 694, "symmetry": "B1u", "allowed_in": "infrared", "gruneisen_parameter": 1.25, "slope_cm-1_per_GPa": 3.3, "kinetic_energy_and_motion": "B 100%; stretches B–B"}, {"frequency_cm-1": 731, "symmetry": "Ag", "allowed_in": "Raman", "gruneisen_parameter": 1.25, "slope_cm-1_per_GPa": 3.5, "kinetic_energy_and_motion": "B 99%; stretches B–B"}, {"frequency_cm-1": 783, "symmetry": "B3u", "allowed_in": "infrared", "gruneisen_parameter": 1.28, "slope_cm-1_per_GPa": 3.8, "kinetic_energy_and_motion": "B 99%; stretches B–B"}, {"frequency_cm-1": 808, "symmetry": "B2g", "allowed_in": "Raman", "gruneisen_parameter": 1.18, "slope_cm-1_per_GPa": 3.6, "kinetic_energy_and_motion": "B 100%; stretches B–B"}], "bulk_modulus_GPa": 262, "percent_change_of_axes_for_1_percent_of_volume": {"a": 0.28, "b": 0.38, "c": 0.34}}, "structure": {"cell": {"a": 3.022, "b": 3.158, "c": 12.926}, "sites": [["Ta", "2a", 0, 0, 0], ["Mn", "4j", 0.5, 0, 0.1877], ["B", "4i", 0, 0, 0.4289], ["B", "4j", 0.5, 0, 0.3549]], "relaxed_in": "r²SCAN", "starting_structure": "a calculated one from the Materials Project"}, "ground_state": {"method": "r²SCAN", "program": "dft", "energy_above_hull_meV_per_atom": 0, "magnetic_order": "ferromagnetic"}, "notes_on_the_results": {"notes": ["If it's really a metal, free electrons largely hide the infrared lines.", "A separate calculation of its harmonic spectrum, by frozen waves, found no imaginary mode at its own wavevectors."]}, "run_times": {"this_property": ["r²SCAN relaxation in a fixed cell, 6 runs (7 atoms, 1,600 k-points, spin-polarised): from 9 s (2 steps) to 19 s (4 steps) on 16 vCPUs (AMD EPYC), summing to 90 s.", "r²SCAN finite-difference Γ-point phonons with their ground state, 3 runs (7 atoms, 1,600 k-points, spin-polarised): 4.5 to 5.0 min each on 16 vCPUs (AMD EPYC), summing to 14 min.", "Together these used 4.2 vCPU-hours."]}}